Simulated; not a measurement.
{"title": "Selective deposition: Hf(NMe₂)₄ [tetrakis(dimethylamido)hafnium] on a layer of the inhibitor BuCCH [1-hexyne] on bare W(110)", "layer": {"each_molecule_binds_by": "BuCCH → C₆H₉* + ½ H₂", "molecules_in_the_full_cell": 8, "molecules_per_nm2": 5.4, "note": "The layer is taken as given here, whether or not it would form and last at a process's temperature."}, "notation": "A star marks what is bound to the surface, and an inhibitor's group is written as its formula in square brackets.", "series": [{"series": "Selective deposition: Hf(NMe₂)₄ [tetrakis(dimethylamido)hafnium] on a layer of BuCCH [1-hexyne] on each surface", "what_changes": "the surface"}, {"series": "Selective deposition: each precursor on a layer of BuCCH [1-hexyne] on bare W(110)", "what_changes": "the precursor"}, {"series": "Selective deposition: Hf(NMe₂)₄ [tetrakis(dimethylamido)hafnium] on a layer of each inhibitor on bare W(110)", "what_changes": "the inhibitor"}], "method": {"slab": "The slab was cut from the bulk crystal, with 4 atomic layers. The lowest 2 are held at the bulk's places. Its pattern was then repeated in a wider cell. Learned potentials proposed the layer's packing. For this record DFT relaxed all but the 42 held atoms of the slab's 204 (W₈₄C₄₈H₇₂), in a periodic cell of 12.94 by 12.94 Å at 118° (1.48 nm²) that is 32.5 Å high. Those atoms and that height are the full layer's.", "dft": "Plane-wave PAW DFT, with a cutoff of 510 eV (around which the plane waves fade out), a 2×2 mesh of k-points shifted from Γ by 0.5 and 0.5 of a step, Gaussian smearing of 0.2 eV and a dipole correction. Each gas is one molecule in a box, at the same cutoff. Structures were converged on r²SCAN+rVV10's own forces, to 0.05 eV/Å, or at worst 0.1, unless a doubt says otherwise, by our optimiser, in which a learned potential only chooses the next point. Each energy is then a single point with a search for lower electronic states, magnetic ones included. The values in optB88-vdW and rev-vdW-DF2 are such single points on r²SCAN+rVV10's structures, and not those methods' own minima or saddles.", "search": "The structures were proposed by the potential PET-MAD (PET-MAD-S 1.6, learned from r²SCAN without spin), with D3(BJ) added. For binding, the whole precursor was dropped on the layer from up to 24 starts, and the lowest were briefly annealed with the layer. A reaction's own start counts as bound too, unless the potential's way in to it has a hump that would hinder it. A lower start behind such a hump is noted, or listed as a reaction if it binds by over 1.8 eV. Each search's energies count from the lowest, in DFT, of a few forms of the layer alone, among them any lower one that it had itself made. These reactions were searched, unless a note says otherwise: the sort that is fastest on the clean face and up to two others, at the roomiest places that the layer leaves, and the likeliest of a few sorts of attack on the inhibitor. For each, the precursor was lowered into the layer from up to 24 starts, held with its bonds half made, and annealed. The lowest structures were climbed to saddles, or scanned along those bonds. Where the top was low, the precursor was also drawn back out by stages, to look for a higher point on its way in. DFT then converged the best path's top and its products, but didn't follow the path between them. A saddle has a negative curvature in DFT along the reacting bonds, and may have soft unstable motions besides. Where none was reached, the top is a structure that springs held, without the springs' energy, which can lie above or below the true saddle. Where the way in has a top too, the values are for the one whose free energy at 500 K is estimated to be higher, and each rate takes whichever is higher by its own method and temperature. A second learned potential also annealed some of the best structures, and its structure is used where DFT found that clearly lower. A lower pose or path, or another reaction altogether, may exist.", "states": "All of these are r²SCAN+rVV10's, unless a key names another method. An atom's number is its place in the cell, and a bonded neighbour is any atom within about 1.3 times the sum of the covalent radii, which at a saddle can be a mere contact. Energies count from the surface before the step, with any arriving gas far away. Atoms' moments are Hirshfeld's. The dipole is the whole cell's, and is positive where its positive end is on top. The room above a site is the mean distance to the inhibitors' nearest heavy atom from points 1.5, 3 and 4.5 Å above it, each counted up to 6 Å. Positions are those of the precursor and the atoms that hold it, with the vacuum along +z.", "rates": "Rates are by transition-state theory, from each named method's energies on r²SCAN+rVV10's structures, with a value for each temperature. The spread is the range of the methods' logarithms. rev-vdW-DF2 and optB88-vdW are close kin, so their agreement shows little. Gases are ideal, with their translation, rigid rotation, symmetry number and spin. Estimated vibrations come from a rule of ours, which turns a gas's rigid motions into soft vibrations and is fitted to calculated ones, so their prefactors are only typical ones. On 919 calculated states, most of them outside that fit, it misses the free energy's thermal part by 12% on average (about 13-fold in a rate at 280 °C), and by far more with bulky ligands, so it's shifted to match a like calculated state where there is one. For a bulky precursor that is bonded or reacting on an insulator's layer, that shift instead comes from fits of ours to how tightly its structure is held, made on about 4,000 calculated states. With each face left out in turn, they miss those states' thermal part by 5% on average (about threefold in a rate at 250 °C). They're less sure in the most crowded states, and at a top that is no saddle. On a conductor's layer the same fits are used, and are less sure, since they were made on insulators. They're corrected there by half of their mean miss on the clean face, for that precursor or else for others. Every site is taken to cover 0.2 nm², to match the calculated one, to ignore its neighbours and to trap each molecule that strikes it while it's empty. Desorption follows from that by detailed balance. “At once” marks a constant over kT/h, about 10¹³ s⁻¹, where this theory fails and no spread is given. A reaction's rate is how fast an unreacted site is converted for good, if that were its only reaction. A product can fall back until its by-product leaves, or until a further step uses it up, which is assumed to take a second. Only the time that a site spends unreacted is counted, so a rate can exceed that step's. An H atom that splits off an arriving molecule on a metal is assumed not to return. The rate includes the wait for a molecule, so it can't exceed the collisions, and methods that all reach that limit may still differ on the barrier. Tunnelling, other conformers and a weakly bound molecule's free gliding are left out, so the spread isn't the whole error. These are single steps on an ideal face, and not rates of growth."}, "known_errors": ["This method's transition states missed our check against measurements: r²SCAN+rVV10 put 18 of 19, mostly of small molecules on silicon and metals, lower against the gas than experiments do, and was off by 0.38 eV on average (76% of their mean size, or 3.7 decades in a rate at 250 °C), and rev-vdW-DF2 by 0.30 eV (59%). A second check judged r²SCAN+rVV10's mean errors by pass marks that we fixed beforehand. Its measurements are mostly of small molecules, and its desorptions mostly of weakly bound ones, near 200 K. The 55 free-energy barriers to desorption from metals were 22% off, mostly too high, which passes, but is no better than guessing one value for all (rev-vdW-DF2 was 30% off, mostly too low, and misses). Without Au and Ag r²SCAN+rVV10's error is 32%, which would miss. The 31 on bare oxides and graphite were 18% off, which passes (rev-vdW-DF2 was 29% off, and misses). The 20 prefactors of desorption were 1.5 decades off, mostly too high, which only just passes, but is no better than guessing one value for all. The 16 free-energy barriers to a first reaction on metals were 26% off, mostly too low, which misses (rev-vdW-DF2 was 26% off, mostly too low, and misses). The 14 free-energy barriers to a layer's decomposition on metals were 51% off, mostly too high, which misses, and is no better than guessing one value for all (rev-vdW-DF2 was 50% off, and misses). The worst was four times too high, in a perfect layer that left its fragments no free site, and 3 more layers gave no value. The 10 chances that a precursor reacts at a collision were 4.2 decades off, too high in 8, which misses, and is no better than guessing one value for all (rev-vdW-DF2 was 4.0 decades off, too high in 8, and misses). About half of those references are our estimates from the dose that saturates a face, whereas the calculation is for its best site. The 12 chances that H₂ or CH₄ reacts at a collision with a metal were 1.6 decades off, too high in 12, which passes (rev-vdW-DF2 was 1.0 decades off, too high in 10, and passes). The 43 full layers' densities were 27% off, which misses. On metals the outcome was right for 42 of 43 molecules that react on heating, and 18 of 27 that leave whole, which misses. Another 5 of its slowest cases hadn't ended. No rate was checked for a precursor of Mo, Ru or Hf, on a native oxide, or for any precursor on a layer.", "The layer is one packing in a small periodic cell, on an ideal slab, and a missing molecule repeats in every cell. A real layer has a range of gaps, and boundaries and dirt, and can spread aside to make room. A co-reactant can also change it, as by hydrolysing a silane's remaining ligands. So these numbers don't say whether a real film grows. No barrier in a layer has been checked against a measurement.", "Forty cases on layers were searched again, from another seed and with twice the effort. In r²SCAN+rVV10, 76 bound states moved by 0.06 eV on average (5% of the binding), and three were lower by 0.2 to 0.9 eV. 126 reactions' tops moved by 0.15 eV (13% of their mean distance from the gas's level): 12 were lower by 0.2 to 1.3 eV, and 14 higher by 0.2 to 1.0. So the fastest rate at 250 °C moved over a hundredfold on 17 of 75 faces. Both searches share their potentials and their rules for sites, and can miss the same path.", "Outside the rates, energies are electronic ones, extrapolated to no smearing, with no zero-point, thermal or entropy terms and no spin–orbit coupling. They hold for this slab and coverage, and the slab's size wasn't varied for this case.", "These are calculated steps on ideal slabs, and no forecast of whether or where a film grows, even where the methods agree. A rule that we built on such steps called 22 of 50 published cases of selective deposition rightly (44%), where always saying “no selectivity” gets 25."], "on_the_full_layer": {"the_layer_alone": {"room_above_the_roomiest_site_Å": 2.0, "work_function_eV": 3.54, "dipole_e_Å": 1.23}, "binding": {"value": {"quantity": "adsorption energy of the whole precursor, which is negative where it binds", "eV": {"r²SCAN+rVV10": -0.66, "optB88-vdW": -0.85, "rev-vdW-DF2": -0.55}, "agreement": "The slab's 3 methods with dispersion agree on the sign, and span 0.30 eV, or 45% of r²SCAN+rVV10's value."}, "held_by": "no bond or hydrogen bond, going by distances", "shortest_distances_Å": {"its Hf to an inhibitor's H": 3.17}, "height_of_its_Hf_above_the_undisturbed_layer's_highest_heavy_atom_Å": 3.4, "bader_charge_of_the_bound_molecule_e": 0.02}, "reactions": [{"sort": "scission of one of its C–H bonds", "equation": "Hf(NMe₂)₄ → C₈H₂₃HfN₄* + H*, by C–H scission"}, {"sort": "scission of its Hf–NMe₂ bond", "equation": "Hf(NMe₂)₄ → Hf(NMe₂)₃* + NMe₂*"}], "not_searched": ["No attack on the inhibitor was searched, since none of the usual sorts suits it and this precursor."], "rates": {"celsius": [150, 250, 350], "gas_pressure_Pa": 10, "log10_collisions_with_a_site_per_second": [4.1, 4.1, 4.0], "the_whole_molecule": {"vibrations": "estimated", "entropy_of_adsorption_J_per_mol_K_at_250_C_and_1_bar": -215, "desorption": {"log10_rate_constant_per_second": {"r²SCAN+rVV10": [12.5, "at once", "at once"], "rev-vdW-DF2": ["at once", "at once", "at once"], "optB88-vdW": [10.3, 12.0, "at once"]}}, "log10_share_of_sites_taken_if_it_did_not_react": {"r²SCAN+rVV10": [-8.4, -9.7, -10.6], "rev-vdW-DF2": [-9.7, -10.8, -11.5], "optB88-vdW": [-6.2, -7.9, -9.1], "spread": [3.5, 2.9, 2.4]}}, "reactions": [{"equation": "Hf(NMe₂)₄ → C₈H₂₃HfN₄* + H*, by C–H scission"}, {"equation": "Hf(NMe₂)₄ → Hf(NMe₂)₃* + NMe₂*"}]}}, "on_the_layer_with_one_molecule_missing": {"the_layer_alone": {"room_above_the_roomiest_site_Å": 2.0, "work_function_eV": 3.64, "dipole_e_Å": 1.15}, "binding": {"value": {"quantity": "adsorption energy of the whole precursor, which is negative where it binds", "eV": {"r²SCAN+rVV10": -0.59, "optB88-vdW": -0.76, "rev-vdW-DF2": -0.48}, "agreement": "The slab's 3 methods with dispersion agree on the sign, and span 0.28 eV, or 47% of r²SCAN+rVV10's value."}, "held_by": "no bond or hydrogen bond, going by distances", "shortest_distances_Å": {"its Hf to an inhibitor's H": 3.33}, "height_of_its_Hf_above_the_undisturbed_layer's_highest_heavy_atom_Å": 3.3, "bader_charge_of_the_bound_molecule_e": 0.02}, "reactions": [{"sort": "scission of one of its C–H bonds", "equation": "Hf(NMe₂)₄ → C₈H₂₃HfN₄* + H*, by C–H scission", "outcome": "DFT converged a saddle, which in the learned potential leads from the whole precursor to the products. On the way in between the inhibitors, the potential found no hump that lay above both its own top of the reaction and a level 1.1 eV under the gas.", "doubts": ["Some of these results are doubtful; see the notes after them."], "values": [{"quantity": "energy of the saddle, from the layer and the gas apart", "eV": {"r²SCAN+rVV10": 1.0, "optB88-vdW": 0.99, "rev-vdW-DF2": 1.36}, "agreement": "The slab's 3 methods with dispersion agree on the sign, and span 0.37 eV, or 37% of r²SCAN+rVV10's value."}, {"quantity": "barrier, from the bound precursor to the saddle", "eV": {"r²SCAN+rVV10": 1.58, "optB88-vdW": 1.74, "rev-vdW-DF2": 1.83}, "agreement": "The slab's 3 methods with dispersion span 0.25 eV, or 16% of r²SCAN+rVV10's value."}, {"quantity": "that top less the same reaction's on the clean face, each from its own reactants apart, in its own cell and at its own best site, which needn't be the same one", "eV": {"r²SCAN+rVV10": 4.62, "optB88-vdW": 3.91, "rev-vdW-DF2": 4.4}, "agreement": "The slab's 3 methods with dispersion agree on the sign, and span 0.71 eV, or 15% of r²SCAN+rVV10's value."}, {"quantity": "reaction energy with all the products on the surface, from the layer and the gas apart", "eV": {"r²SCAN+rVV10": 0.13, "optB88-vdW": 0.08, "rev-vdW-DF2": 0.44}, "agreement": "The slab's 3 methods with dispersion agree on the sign, and span 0.36 eV, or 277% of r²SCAN+rVV10's value."}], "states": [{"state": "the reaction's top", "energy_eV": 1.0, "lengths_Å": {"C191–H195": 1.75, "H195–W75": 2.01, "C191–W75": 3.3}, "height_of_its_Hf_above_the_undisturbed_layer's_highest_heavy_atom_Å": -0.3, "bonded_neighbours_Å": {"W75": "H195 2.01, C175 2.02, 10 W at 2.62 to 3.25", "C191": "H196 1.08, H194 1.09, N192 1.34", "H195": "W75 2.01"}, "bader_charges_e": {"W75": 0.53, "C191": 0.52, "H195": -0.27}, "work_function_eV": 2.84, "dipole_e_Å": 1.81}, {"state": "the products on the surface", "energy_eV": 0.13, "lengths_Å": {"C191–H195": 4.19, "H195–W75": 1.86, "C191–W75": 5.02}, "height_of_its_Hf_above_the_undisturbed_layer's_highest_heavy_atom_Å": 1.3, "bonded_neighbours_Å": {"W75": "H195 1.86, C175 2.02, 10 W at 2.67 to 3.24", "C191": "H196 1.08, H194 1.09, N192 1.33", "H195": "W75 1.86, W80 2.00"}, "bader_charges_e": {"W75": 0.62, "C191": 0.48, "H195": -0.46}, "moments_muB": {"cell": 0.65, "W75": 0.0, "C191": 0.35, "H195": 0.0}, "work_function_eV": 2.6, "dipole_e_Å": 2.0}], "positions_Å": {"the reaction's top": "W75 4.54 10.39 12.76; Hf190 5.85 10.31 18.95; C191 4.73 11.08 15.98; N192 5.53 11.26 17.04; C193 6.16 12.58 17.05; H194 4.23 11.94 15.55; H195 5.51 10.99 14.42; H196 4.21 10.13 15.89; H197 6.79 12.68 16.17; H198 6.78 12.72 17.94; H199 5.40 13.37 17.02; C200 4.16 10.52 21.55; N201 4.19 10.46 20.10; C202 2.85 10.39 19.56; H203 3.69 9.62 21.98; H204 5.16 10.62 21.96; H205 3.56 11.38 21.89; H206 2.87 10.39 18.46; H207 2.26 11.26 19.88; H208 2.32 9.50 19.90; C209 7.32 7.62 18.16; N210 6.62 8.45 19.12; C211 6.66 7.88 20.46; H212 6.86 7.67 17.17; H213 7.30 6.57 18.47; H214 8.38 7.91 18.05; H215 6.16 8.53 21.18; H216 6.15 6.90 20.49; H217 7.69 7.73 20.80; C218 8.36 10.95 20.72; N219 7.08 11.34 20.19; C220 6.73 12.69 20.60; H221 8.62 9.94 20.41; H222 9.17 11.62 20.38; H223 8.37 10.98 21.82; H224 5.74 12.98 20.21; H225 6.68 12.78 21.70; H226 7.46 13.43 20.24"}, "notes_on_the_results": {"doubts": ["Its product has a HfC₈H₂₃N₄ with no bond to the face or the layer. Whether that would stay wasn't calculated."]}}, {"sort": "scission of its Hf–NMe₂ bond", "equation": "Hf(NMe₂)₄ → Hf(NMe₂)₃* + NMe₂*"}], "not_searched": ["No attack on the inhibitor was searched, since none of the usual sorts suits it and this precursor."], "rates": {"celsius": [150, 250, 350], "gas_pressure_Pa": 10, "log10_collisions_with_a_site_per_second": [4.1, 4.1, 4.0], "the_whole_molecule": {"vibrations": "estimated", "entropy_of_adsorption_J_per_mol_K_at_250_C_and_1_bar": -215, "desorption": {"log10_rate_constant_per_second": {"r²SCAN+rVV10": ["at once", "at once", "at once"], "rev-vdW-DF2": ["at once", "at once", "at once"], "optB88-vdW": [11.4, 12.9, "at once"]}}, "log10_share_of_sites_taken_if_it_did_not_react": {"r²SCAN+rVV10": [-9.3, -10.4, -11.2], "rev-vdW-DF2": [-10.6, -11.5, -12.1], "optB88-vdW": [-7.3, -8.8, -9.8], "spread": [3.3, 2.7, 2.3]}}, "reactions": [{"equation": "Hf(NMe₂)₄ → C₈H₂₃HfN₄* + H*, by C–H scission", "note": "By r²SCAN+rVV10 at 250 °C its H could return within a second, so its rate holds only if that H is carried off.", "vibrations": "estimated", "over_its_transition_state_from_the_bound_molecule": {"log10_prefactor_per_second_at_250_C": 9.7, "arrhenius_activation_energy_eV_at_250_C": {"r²SCAN+rVV10": 1.38, "rev-vdW-DF2": 1.63, "optB88-vdW": 1.54}, "log10_rate_constant_per_second": {"r²SCAN+rVV10": [-6.7, -3.6, -1.4], "rev-vdW-DF2": [-9.7, -6.0, -3.5], "optB88-vdW": [-8.6, -5.1, -2.7], "spread": [3.0, 2.4, 2.1]}}, "log10_reverse_rate_constant_per_second": {"r²SCAN+rVV10": [0.0, 2.1, 3.5], "rev-vdW-DF2": [-0.6, 1.6, 3.1], "optB88-vdW": [-0.3, 1.8, 3.2], "spread": [0.6, 0.5, 0.4]}, "log10_chance_that_a_colliding_molecule_reacts_before_it_leaves": {"r²SCAN+rVV10": [-20.1, -18.1, -16.7], "rev-vdW-DF2": [-24.4, -21.6, -19.6], "optB88-vdW": [-20.0, -18.0, -16.6], "spread": [4.4, 3.6, 3.0]}, "log10_rate_per_site_per_second_if_it_were_the_only_reaction": {"r²SCAN+rVV10": [-16.0, -14.0, -12.6], "rev-vdW-DF2": [-20.3, -17.5, -15.6], "optB88-vdW": [-15.9, -13.9, -12.6], "spread": [4.4, 3.6, 3.0]}}, {"equation": "Hf(NMe₂)₄ → Hf(NMe₂)₃* + NMe₂*"}]}}, "run_times": ["annealing of the layer with the learned potential PET-MAD and D3(BJ), 2 runs (189 to 204 atoms): 405 to 495 s each on 16 vCPUs (Intel Xeon).", "search for the precursor's poses on the layer with the learned potential PET-MAD and D3(BJ), 2 runs (226 to 241 atoms): 1,028 to 1,123 s each on 16 vCPUs (AMD EPYC, Intel Xeon).", "search for the precursor's reaction in the layer with the learned potential PET-MAD and D3(BJ), 4 runs (226 to 241 atoms): 2,563 to 4,990 s each on 16 vCPUs (AMD EPYC).", "r²SCAN+rVV10 relaxation of a molecule in the DFT code, with the learned potential PET-MAD choosing the steps (37 atoms): 169 s on 16 vCPUs (AMD EPYC).", "r²SCAN+rVV10 single point of a molecule in the DFT code, with a search for lower electronic states (37 atoms): 47 s on 16 vCPUs (AMD EPYC).", "r²SCAN+rVV10 relaxation, with the learned potential PET-MAD choosing the steps, 9 runs (189 to 241 atoms): 91 to 738 s each on 16 vCPUs (AMD EPYC, Intel Xeon).", "anneals by molecular dynamics, and relaxations with a learned potential, and not DFT, 4 runs (226 to 241 atoms): 147 to 196 s each on one shared H100.", "r²SCAN+rVV10 single point, with a search for lower electronic states, 9 runs (189 to 241 atoms): 1,418 to 4,695 s each on 16 vCPUs (AMD EPYC, Intel Xeon).", "r²SCAN+rVV10 held relaxation, with the learned potential PET-MAD choosing the steps, 3 runs (226 to 241 atoms): 421 to 1,158 s each on 16 vCPUs (Intel Xeon).", "rev-vdW-DF2 single point, with a search for lower electronic states, 8 runs (189 to 241 atoms): 649 to 2,325 s each on 16 vCPUs (AMD EPYC, Intel Xeon).", "optB88-vdW single point, with a search for lower electronic states, 8 runs (189 to 241 atoms): 789 to 2,264 s each on 16 vCPUs (AMD EPYC, Intel Xeon).", "rev-vdW-DF2 single point of a molecule in the DFT code, with a search for lower electronic states (37 atoms): 23 s on 16 vCPUs (AMD EPYC).", "optB88-vdW single point of a molecule in the DFT code, with a search for lower electronic states (37 atoms): 24 s on 16 vCPUs (AMD EPYC).", "r²SCAN+rVV10 search for a saddle in the DFT code, with the learned potential PET-MAD choosing the steps, 2 runs (226 atoms): 444 to 466 s each on 16 vCPUs (AMD EPYC).", "r²SCAN+rVV10 relaxation, with the learned potential PET-MAD choosing the steps (226 atoms): 463 s on 32 vCPUs (AMD EPYC).", "r²SCAN+rVV10 single point, with a search for lower electronic states (226 atoms): 1,396 s on 32 vCPUs (Intel Xeon).", "rev-vdW-DF2 single point, with a search for lower electronic states (226 atoms): 480 s on 32 vCPUs (Intel Xeon).", "optB88-vdW single point, with a search for lower electronic states (226 atoms): 1,204 s on 32 vCPUs (Intel Xeon)."]}